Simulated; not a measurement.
{"formula": "CaMg7", "space_group": "P-6m2", "property": "relaxed structure and formation energy", "method": {"name": "r²SCAN", "program": "dft", "known_error": "On alloys and other crystals with few anions or none in our tests, it missed measured formation enthalpies by 0.05 eV per atom and volumes by 1.5% on average. Its competing phases and elements may have used any of our builds. Put on one zero, their energies agreed within 0.13 meV per atom in nine of ten, but about one magnetic run in fifty ended in another state."}, "notes": ["A learned potential took the relaxation's first steps, and DFT finished it. No distortion of lower symmetry was looked for, except any that an order of spins or orbitals brings, so the crystal may be unstable against one.", "The hull is built from a list of measured and predicted phases of these elements, in the same method. Most of those were relaxed by a learned potential and then loosely by DFT, which in a few left the potential's cell as it was.", "The states at the Fermi level are averaged over about 0.1 eV.", "A label such as Mg1 counts that element's sites, in the structure's order.", "The formation energy is relative to fcc Ca and hcp Mg.", "Our list of phases has no other structure of this formula, so none was compared.", "The relaxed crystal is itself among the listed phases, one from the Materials Project."], "structure": {"cell": {"a": 6.636, "c": 5.211}, "sites": [["Ca", "1a", 0, 0, 0], ["Mg", "1d", "1/3", "2/3", 0.5], ["Mg", "3j", 0.5037, 0.4963, 0], ["Mg", "3k", 0.8278, 0.1722, 0.5]], "relaxed_in": "r²SCAN", "before_relaxation": {"source": "a calculated one from the Alexandria database", "space_group": "P-6m2", "cell": {"a": 6.631, "c": 5.269}, "sites": [["Ca", "1a", 0, 0, 0], ["Mg", "1d", "1/3", "2/3", 0.5], ["Mg", "3j", 0.5025, 0.4975, 0], ["Mg", "3k", 0.8282, 0.1718, 0.5]]}}, "values": {"formation_energy_eV_per_atom": 0.017, "energy_above_hull_meV_per_atom": 66, "cohesive_energy_eV_per_atom": 1.74, "band_gap_eV": 0.0, "states_at_fermi_level_per_eV_per_atom": 0.45, "unenhanced_sommerfeld_coefficient_mJ_per_K2_per_mol_of_atoms": 1.06, "density_g_per_cm3": 1.76, "volume_Å3_per_atom": 24.84, "magnetic_order": "none", "dimensions_of_bonding": 3, "is_polar": false, "nearest_neighbours_Å": {"Mg–Mg": 3.2, "Ca–Mg": 3.27}, "neighbours": {"Ca": "12 Mg (6 at 3.27 and 6 at 3.32 Å) [anticuboctahedron]", "Mg1": "12 Mg (6 at 3.26 and 6 at 3.32 Å) [anticuboctahedron]", "Mg2": "10 Mg at 3.20 to 3.39 Å and 2 Ca at 3.32 Å [anticuboctahedron]", "Mg3": "10 Mg at 3.20 to 3.43 Å and 2 Ca at 3.27 Å [anticuboctahedron]"}, "lowest_mixture_of_other_formulas": [{"formula": "Mg", "share_of_atoms": 0.625}, {"formula": "CaMg2", "space_group": "P6_3/mmc", "share_of_atoms": 0.375, "formation_energy_eV_per_atom": -0.131, "structure_is_from": "the Materials Project"}], "energy_above_that_mixture_meV_per_atom": 66}, "notes_on_the_results": {"notes": ["No moments survive from a start with parallel spins."]}, "run_times": {"relaxation_and_ground_state": ["The learned potential PET-MAD, first guess at the structure, which DFT may not use (8 atoms): 15 s on 4 vCPUs (AMD EPYC).", "r²SCAN single point, 4 runs (8 atoms): from 8 s (189 k-points, light settings) to 14 s (189 k-points, spin-polarised, light settings) on 4 vCPUs (AMD EPYC), summing to 49 s.", "r²SCAN relaxation (8 atoms, 252 k-points, 4 steps): 13 s on 4 vCPUs (AMD EPYC).", "r²SCAN single point with band energies (8 atoms, 288 k-points, bands at 116 k-points): 21 s on 4 vCPUs (AMD EPYC).", "Together these used 6.5 vCPU-minutes."]}}